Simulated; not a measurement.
{"formula": "CsNpVCl6", "space_group": "P312", "property": "magnetic ground state among collinear orders", "method": {"name": "r²SCAN+U+rVV10 (U = 1 eV on V)", "program": "dft", "known_error": "On oxides and halides with a U in our tests, it told rightly whether a magnet has a net moment or is an antiferromagnet in 158 of 184, missed measured ordered moments by 0.3 μB on average, and gave an order to 10 of 11 that really have none."}, "notes": ["The moments are spins alone, and a site's is that within a sphere whose radius is about 0.4 of its atom's shortest bond.", "The values with spin–orbit coupling rest on a further run, with no atom moved and the spins started along c. All the others leave it out. A small change in an actinide's spin doesn't show that the coupling matters little.", "A partly filled 5f shell has several states in r²SCAN, and a calculation can end in one that is up to 0.1 eV per atom above the lowest, with another gap and another ranking of the magnetic orders.", "The moments on neptunium are the spins alone, without the orbital moment, which opposes the spin and is usually as large or larger. The real moments on neptunium, and their order, may be quite different, or they may vanish.", "r²SCAN puts the filled 5f levels of neptunium too high and the empty ones too low, so the real gap may be much wider than r²SCAN's, as it was by 1.5 to 2 eV in our tests of three dioxides.", "With spin–orbit coupling a gap in r²SCAN+U+rVV10 is usually too narrow, so it needn't be nearer the real one than the gap without."], "caution": "Some of these results are doubtful; see the notes after them.", "structure": {"cell": {"a": 6.748, "c": 7.767}, "sites": [["Cs", "1a", 0, 0, 0], ["Np", "1d", "1/3", "2/3", 0.5], ["V", "1f", "2/3", "1/3", 0.5], ["Cl", "6l", 0.3755, 0.0271, 0.3086]], "relaxed_in": "r²SCAN+U+rVV10 (U = 1 eV on V)", "starting_structure": "a calculated one from the Alexandria database"}, "values": {"magnetic_order": "antiferromagnetic", "kind_of_order_is_decided_in_this_method": true, "net_moment_μB_per_formula_unit": 0.0, "site_moments_μB": {"Np": [3.68, -3.68], "V": [2.49, -2.49]}, "with_spin_orbit": {"sizes_of_spin_moments_μB": {"Np": 3.55, "V": 2.49}}, "without_it_on_the_same_k_points": {"sizes_of_spin_moments_μB": {"Np": 3.68, "V": 2.49}}, "list_of_orders_from_another_structure_or_filling": [{"order": "the ground state's order (spins opposed in 2/3 of the Np–V pairs at 3.92 Å and all of the Np–Np pairs at 7.69 Å)", "energy_meV_per_magnetic_atom": -308}, {"order": "spins opposed in 2/3 of the Np–V pairs at 3.92 Å and none of the Np–Np pairs at 7.69 Å", "energy_meV_per_magnetic_atom": -308}, {"order": "spins opposed in none of the Np–V pairs at 3.92 Å and all of the Np–Np pairs at 7.69 Å", "energy_meV_per_magnetic_atom": -279}, {"order": "spins opposed in all of the Np–V pairs at 3.92 Å and all of the Np–Np pairs at 7.69 Å", "energy_meV_per_magnetic_atom": -278}, {"order": "Np opposed to V (spins opposed in all of the Np–V pairs at 3.92 Å and none of the Np–Np pairs at 7.69 Å)", "energy_meV_per_magnetic_atom": -278}, {"order": "parallel spins", "energy_meV_per_magnetic_atom": 0}]}, "ground_state": {"method": "r²SCAN+U+rVV10", "program": "dft", "energy_above_hull_meV_per_atom": 100}, "notes_on_the_results": {"notes": ["By their coarse meshes of k-points, the list's energies can be several meV off.", "Spins are opposed in 2/3 of the Np–V pairs at 3.90 Å. The spins form (101) layers 1.6 to 3.1 Å apart, two up and two down.", "This is the lowest state found from 12 collinear starts. The list's distances and energies, per Np or V atom, are from rougher runs with fewer k-points, on the structure to which parallel spins first relaxed. With the two compared states relaxed and with the full k-points, this state lies 10.0 meV per Np or V atom below parallel spins. The list leaves out further states, from −191 up. In the list, the state at 0 is a metal.", "The starting structure's symmetry leaves electrons in a partly filled degenerate level, which this order's lower symmetry splits. Parallel spins weren't found with the same distortion, so the small difference between the two may hold more than a coupling of the spins.", "In its magnetic order, a distortion strains the crystal by up to 1.6% and shifts atoms by up to 0.09 Å, which is averaged out in the structure that is given.", "The list is from before parallel spins gained 303 meV per Np or V atom, so its differences hold much of that gain, and aren't couplings of the spins."]}}